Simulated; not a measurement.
{"formula": "Ta4NbMn", "space_group": "P4/mmm", "property": "plasma frequency and Fermi velocity", "method": {"name": "r²SCAN", "program": "The DFT code and BoltzTraP2 26.3.1", "known_error": "In our tests on 28 metals, its plasma frequencies missed the measured ones by 13% in the median and were mostly too high, most of all in the magnets Fe and FeSn, at 1.7 and 2.6 times the measured."}, "notes": ["BoltzTraP2 interpolated the bands from 207 irreducible k-points. The sums over the Fermi surface are at 300 K, without spin–orbit coupling. The plasma frequency is Drude's, unscreened. All electrons are taken to have one mean free path λ, which isn't calculated. Correlations that make electrons heavier are left out."], "structure": {"cell": {"a": 3.18, "c": 9.93}, "sites": [["Ta", "2g", 0, 0, 0.3505], ["Ta", "2h", 0.5, 0.5, 0.1709], ["Nb", "1a", 0, 0, 0], ["Mn", "1d", 0.5, 0.5, 0.5]], "relaxed_in": "r²SCAN", "starting_structure": "a calculated one from the Alexandria database"}, "values": {"plasma_frequency_eV": 6.3, "rms_fermi_velocity_1e5_m_per_s": 5.63, "resistivity_times_mean_free_path_1e-16_ohm_m2": 7.3, "lowest_plasma_frequency_eV": 3.89, "highest_plasma_frequency_eV": 7.21, "resistivity_times_mean_free_path_along_best_axis_1e-16_ohm_m2": 5.56, "resistivity_times_mean_free_path_along_worst_axis_1e-16_ohm_m2": 19.7}, "ground_state": {"method": "r²SCAN", "program": "dft", "energy_above_hull_meV_per_atom": 46, "magnetic_order": "none"}, "notes_on_the_results": {"notes": ["The plasma frequency is 7.21 eV in the ab plane and 3.89 along c, with a root mean square of 6.30. On their own k-mesh, these sums have 0.80 states per eV and atom at the Fermi level.", "The resistivity times λ is 5.56 × 10⁻¹⁶ Ω m² in the ab plane and 19.7 along c, with a harmonic mean of 7.30."]}, "run_times": {"this_property": ["r²SCAN single point with band energies, 3 runs (6 atoms, 432 k-points): from 12 s (bands at 84 k-points) to 26 s (bands at 320 k-points) on 4 vCPUs (AMD EPYC), summing to 54 s.", "BoltzTraP2, band interpolation and Boltzmann transport, 2 runs (6 atoms): 6 s (6 bands, 84 irreducible k-points) and 6 s (7 bands, 207 irreducible k-points) on 4 vCPUs (AMD EPYC).", "Together these used 4.4 vCPU-minutes."]}}